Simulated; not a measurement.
{"formula": "BaB2Se4", "space_group": "Cccm", "property": "point defect", "of": {"defect": "K on Ba's site"}, "method": {"name": "r²SCAN+rVV10 supercell at one k-point, searched from several starting structures in PBEsol, corrected for its size, and set against HSE06's band edges", "program": "VASP 6.6.1, with our DFT code for the band edges and the permittivity, and pydefect 0.10.1 for the correction", "known_error": "Twenty-four acceptors' levels were 0.26 eV from measured ones on average, and mostly too deep, and localised holes were up to 0.8 eV too deep; formation energies were 0.5 eV off for Schottky and Frenkel pairs, nearly all in halides, and a like calculation of neutral oxygen vacancies was 0.8 eV off."}, "notes": ["Charges from +1 to −1 were calculated, in a supercell of 56 atoms whose images lie 11.1 Å apart. There, at one mean-value k-point, away from Γ, VASP relaxed eight defect structures with PBEsol, and then, with r²SCAN+rVV10, the best at each charge that the defect held. A relaxation stops, often at its first step in the second functional, once it is predicted to gain under 4 meV more in the first or 8 meV in the second, and that gain is counted. One that runs out of steps may have up to 50 meV left. The size correction (after Kumagai and Oba) uses a static permittivity of 7.5 to 9.9 by axis.", "The remaining notes are on the crystal's structure and ground state.", "The crystal lies 16 meV per atom above another structure of this formula, one built by analogy with a form of BaB₂S₄, in space group Cc.", "The gap in r²SCAN+rVV10 is typically 20 to 30% too narrow, by our tests."], "caution": "Some of these results are doubtful; see the notes after them.", "structure": {"cell": {"a": 5.542, "b": 11.079, "c": 11.089}, "sites": [["Ba", "4a", 0, 0, 0.25], ["B", "8l", 0.0002, 0.2517, 0], ["Se", "8k", 0.25, 0.25, 0.1393], ["Se", "8l", 0.2495, 0.8894, 0]], "relaxed_in": "r²SCAN+rVV10", "starting_structure": "a calculated one, made by putting other elements into a structure from the Materials Project or the Crystallography Open Database and relaxing it with the learned potential PET-OMat"}, "values": {"host_band_gap_eV": 2.54, "stable_charges": [0, -1], "further_charges_may_be_stable": true, "transition_levels": [{"charges": "0/-1", "above_valence_band_eV": 0.27, "below_conduction_band_eV": 2.27}], "formation_energy_with_fermi_level_at_valence_band_top_eV": {"0": 0.93, "-1": 1.2}, "formation_energy_with_fermi_level_in_mid_gap_eV": -0.07, "growth_for_these_energies": {"favours_the_defect": "most", "chemical_potentials_from_elements_at_0_K_eV": {"K": -2.55, "Ba": -4.84}, "in_equilibrium_with": ["the phases into which the crystal would decompose, in its place", "solid BSe from our own calculations", "solid Ba₂B₄Se₁₃ from the Materials Project", "solid Ba₇B₄Se₁₃ from the Materials Project", "solid K₄B₉Se₉ from the Materials Project"]}, "unpaired_electrons": {"0": 1, "-1": 0}}, "ground_state": {"method": "r²SCAN+rVV10", "program": "our DFT code", "energy_above_hull_meV_per_atom": 16, "magnetic_order": "none"}, "notes_on_the_results": {"notes": ["Aligned by the mean electrostatic potential, HSE06's valence-band top lies 0.30 eV below r²SCAN+rVV10's, and its conduction-band bottom 0.36 eV above r²SCAN+rVV10's, whose gap is 1.87 eV with the supercell's settings. Unless it is said below, a deep level stays put while those edges move, so its depth changes by that edge's shift.", "At the level (0/−1) the hole is localised on a single Se (one with 2 B, 1 Ba and 1 K neighbours), though it is at the point of spreading. Its energy is taken from the orbital that it empties, in the distorted cell with that orbital filled, since r²SCAN would spread it out, and moves with the valence-band top from r²SCAN to HSE06. In our tests holes that spread this far over their neighbours came out 0.2 to 0.3 eV too deep in a cell of the usual size. So this acceptor may really be shallow. It isn't known whether the defect can turn positive, since no starting structure put a second hole into the first one's distortion.", "At a charge of −1, it has 8 Se at 3.32 Å and 4 B at 3.92 Å, where Ba had 8 Se at 3.33 Å and 4 B at 3.93 Å. At a charge of 0 the defect has the localised hole. 34% of its orbital is on one Se, with 32% in all on three more Se nearby. The first Se's 2 bonds to B, of 2.06 Å, hardly change, its bond to K, of 3.32 Å, lengthens by 0.16 Å, and its bond to Ba, of 3.35 Å, lengthens by 0.14 Å.", "These energies put the crystal 13 meV per atom above its competing phases of other formulas, which is within the functional's error, so it is taken as level with them, which narrows the chemical potentials' range or fixes them.", "The following capture's numbers are only for information, and aren't settled, since the carrier is loosely trapped, and in GaN such a one's emission came out 0.8 eV too low. At a charge of 0 the defect can capture an electron from the conduction-band bottom, which frees 2.27 eV. The atoms then move, by 3.1 amu^½ Å in mass-weighted distance, and give 0.34 eV to phonons, so the emission peaks at 1.92 eV. Of that relaxation, 0.09 eV is the correction for the cell's size, mostly for the ions' polarisation beyond it. The motion and its forces are only those within the cell. By the forces that set off that motion, the phonons' mean energy is 37 meV, and so the Huang–Rhys factor is 9.3. That makes the band 0.27 eV wide at half its height in the cold, and 0.34 eV at 300 K. The two states' parabolas cross 2.7 eV up, which is the classical barrier to capture without light. Any error in HSE06's gap passes into these energies.", "With the Fermi level less than 1.34 eV below the conduction-band bottom its energy is below zero, so it would form until it had pushed the Fermi level back.", "Only the nearest neighbours are listed, so longer bonds may be left out. HSE06 often makes so wide a gap too narrow, by a few tenths of an eV or, in the widest, by over 2 eV, so levels may lie further from one edge or both than is given, and one just inside the true gap may be missed. The edges' error also passes into the formation energies of charged states, and of those with a shallow or localised carrier."]}, "run_times": {"this_property": ["Our DFT code, r²SCAN single point, 2 runs (14 atoms): 9 s (24 k-points) and 20 s (144 k-points) on 4 vCPUs (AMD EPYC).", "Our DFT code, r²SCAN single point with band energies (14 atoms, 24 k-points, bands at 56 k-points): 12 s on 16 vCPUs (AMD EPYC).", "Our DFT code, r²SCAN single point with band energies, 2 runs (14 atoms): 12 s (81 k-points, bands at 4 k-points) and 13 s (24 k-points, bands at 8 k-points) on 4 vCPUs.", "Our DFT code, HSE06 single point with band energies (14 atoms, 24 k-points, bands at 1 k-point): 96 s on 16 vCPUs (Intel Xeon).", "Our DFT code, r²SCAN DFPT Γ-point phonons, permittivity and Born charges with their ground state (14 atoms, 48 k-points, further k-points of its own for the field's response): 2.6 min on 16 vCPUs (Intel Xeon).", "pydefect, finite-size charge corrections, 14 runs: 2 to 3 s each on 4 vCPUs (AMD EPYC), summing to 30 s.", "Its runs, timed or not, include those on the perfect crystal, and any on an element, but not those behind its hull of competing phases."]}}